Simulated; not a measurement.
{"formula": "Hf2CoNi", "space_group": "Fm-3m", "property": "optical response and colour of a metal", "method": {"name": "r²SCAN", "program": "dft", "known_error": "In our tests on 21 metals, its reflectance near 633 nm missed the measured one by 4 percentage points in the median, but by 19 to 28 in copper, TiN and AuAl₂, and in an earlier test by 38 in VN."}, "notes": ["The spectrum is that of independent particles, without local fields or spin–orbit coupling. The free electrons' damping isn't calculated, but taken as 0.1 eV. The transitions between bands are smeared by 0.1 eV, and their lifetimes, which would smooth peaks and dips, are left out.", "A reflectance is a flat surface's at normal incidence, and the colour is that of its mirror reflection in daylight. They and ε are means over polarisations. The film is free-standing and has that mean ε, and the sunlight is AM1.5G. The sphere is far smaller than the wavelength, and a value for a range is a mean over photon energy. The dip is the lowest clear local minimum from 390 to 750 nm, and its place is only rough.", "These are the figures of the magnetic order that is given, and can change much with that order. The plasma energy and colour can be far off if the moments are false.", "The lowest plasmon is taken as the first energy at which ε₁ rises through zero with an ε₂ under 2, or under 5 if that zero is sharp. The strongest peak of energy loss can lie far higher. Over 8 eV ε₁ often grazes zero, so the plasmon can be many eV wide, and another zero could have counted. Its energy hasn't been tested against measurement.", "The remaining notes are on the crystal's structure and ground state.", "r²SCAN puts the magnetic metals Cr, Fe and Co too low in energy beside many of their compounds, so one that has been made can seem unstable, most of all where that element is among its competing phases.", "r²SCAN can give a metal moments that are too large, or that the real one lacks, and can choose the wrong order."], "structure": {"cell": {"a": 6.328}, "sites": [["Hf", "8c", 0.25, 0.25, 0.25], ["Co", "4a", 0, 0, 0], ["Ni", "4b", 0.5, 0.5, 0.5]], "relaxed_in": "r²SCAN", "starting_structure": "a calculated one from the Alexandria database"}, "values": {"unscreened_plasma_energy_of_free_electrons_eV": 4.46, "lowest_plasmon_eV": 18.04, "interband_onset_eV": null, "reflectance_percent": {"450 nm": 41, "550 nm": 47, "633 nm": 48, "650 nm": 49}, "permittivity_at_633_nm": {"ε1": 1.3, "ε2": 16}, "dip_in_reflectance": {"wavelength_nm": 410, "reflectance_percent": 40}, "interband_ε2": {"0.5 eV": 66, "0.75 eV": 46, "1 eV": 25, "1.25 eV": 19, "1.5 eV": 14, "2 eV": 15, "3 eV": 12, "5 eV": 11}, "colour_CIELAB": {"L*": 74, "a*": 0, "b*": 5, "C*": 5}, "sunlight_absorbed_by_an_opaque_piece_percent": 45, "daylight_through_a_10_nm_film_percent": 30, "absorption_of_a_small_sphere_in_water_um2_per_um3": {"400 to 700 nm": 16, "700 to 1350 nm": 7.2}, "mean_interband_ε2_from_800_to_2500_nm": 32}, "ground_state": {"method": "r²SCAN", "program": "dft", "energy_above_hull_meV_per_atom": 83, "magnetic_order": "ferrimagnetic"}, "notes_on_the_results": {"notes": ["The mean ε₁ first rises through zero at 1.54 eV, but with an ε₂ of 15 that is too damped to count as a plasmon. The lowest zero that is sharp, or has little loss, is the plasmon at 18.04 eV.", "The mean ε₂ of the transitions between bands is already over 1 at 0.3 eV, the lowest energy that is looked at, so no onset is given. A clear window, in which it stays under 1 just above the plasmon, is looked for only where the plasmon lies under 5 eV.", "The absorption of a small sphere of it in water has no strong, clear peak between 0.5 and 5 eV, but rises to 45 μm² per μm³ by 5 eV. The sphere's plasmon needs ε₁ near −3.5 and a small ε₂.", "The remaining notes are on the crystal's structure and ground state.", "Another structure of this formula, one built by analogy with a form of Zr₂CoNi, in space group Amm2, lies 18 meV per atom below the crystal."]}, "run_times": {"this_property": ["r²SCAN single point with independent-particle optics (4 atoms, 16×16×16 k-mesh, 85 bands, k·p interpolation between the k-points, spin-polarised): 3.6 min on 4 vCPUs (Intel Xeon)."]}}